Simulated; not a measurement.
{"material": "amorphous Y₀.₈Hf₀.₂O₁.₁₆N₀.₂₉ on GaN", "family": "amorphous insulators on GaN and silicon carbide", "design": {"channel": "GaN", "host": "Y", "guest": "Hf", "share": 0.2, "nitrogen": 0.2}, "what": "one periodic stack of amorphous Y₀.₈Hf₀.₂O₁.₁₆N₀.₂₉ and GaN(0001), with two interfaces", "formula": "Ga120Hf9Y34H18N134O57", "method": "Quenched from the melt with the learned potential PET-MAD, and partly relaxed in r²SCAN with the channel's inner planes held. The barriers use this stack's line-up, HSE06 edges for the channel, and dielectric-dependent PBE0 edges for the vibrating glass. The channel is two mirrored halves, whose backs are capped with hydrogen and face each other across a gap.", "check_against_measurements": {"summary": "Barriers for holes were compared with 18 photoemission values from three groups, mostly of simple oxides on GaN. A change of insulator within one group's values was 0.63 eV off, against 1.03 eV for predicting no change, but among the metal oxides alone it was hardly better than predicting no change. Barriers for electrons failed the same check (1.6 eV off, no better than no change), and oxynitrides, the interface's own dipole and the other properties are unchecked.", "properties": {"barrier for holes": {"bar": "missed, with an error in a change of 0.63 eV, where 0.5 was allowed and predicting no change gives 1.03", "least_change_taken_as_resolved": "0.65 eV"}}, "failed": {"barrier for electrons": "an error in a change of 1.63 eV, against a bar of 0.50 and 1.60 for predicting no change"}}, "known_limit": "Against 12 measured cases on GaN and SiC, ten of this method's conduction edges were within about 0.8 eV, as often high as low. MgO's was about 3 eV too low, and that of an oxide of Al and Ti 1.5 eV too high. So a change in the barrier for electrons between insulators was no better than predicting none.", "caveats": ["By our own rule, a cell is partly crystallised if its cations' strongest Bragg peak is over half a perfect crystal's. Glassy ones have 0.15 to 0.4 of it, and some lie between.", "The hybrid's gaps of these glasses can miss those of real films by about 2 eV either way. Silica's is 9.9 eV against a measured 8.9 (Afanas'ev and Stesmans, 2000), and MgO's barriers on GaN are 2.3 eV for holes and 0.1 for electrons, against a measured 1.2 and 2.8 (Supardan and colleagues, 2019)."], "quench_ps": 13.8, "partly_crystallised": false, "strongest_bragg_peak_of_the_cations": 0.349, "barriers_ev": {"electrons": 1.788, "holes": -0.689}, "r2scan_gap_at_one_k_point_ev": 0.483, "largest_force_left_ev_angstrom": 0.419, "structure_from_learned_potential": {"lattice_angstrom": [[9.567, 5.524, 0.0], [-9.567, 5.524, 0.0], [0.0, 0.0, 47.814]], "sites_fractional": [["Ga", 0.9952, 0.4946, 0.5875], ["Ga", 0.1655, 0.8324, 0.5794], ["Ga", 0.9986, 0.0016, 0.5791], ["Ga", 0.1613, 0.3347, 0.5872], ["Ga", 0.3343, 0.6695, 0.5859], ["Ga", 0.3329, 0.168, 0.5895], ["Ga", 0.5, 0.5003, 0.5864], ["Ga", 0.6651, 0.832, 0.5849], ["Ga", 0.4972, 0.9997, 0.5882], ["Ga", 0.6634, 0.334, 0.5854], ["Ga", 0.8385, 0.671, 0.59], ["Ga", 0.8311, 0.17, 0.5863], ["N", 0.164, 0.6647, 0.5735], ["N", 0.3315, 0.0023, 0.5738], ["N", 0.1677, 0.1689, 0.5742], ["N", 0.3313, 0.4999, 0.5737], ["N", 0.4999, 0.8359, 0.5725], ["N", 0.4936, 0.3312, 0.5731], ["N", 0.6694, 0.6664, 0.5737], ["N", 0.8317, 0.0013, 0.5731], ["N", 0.6623, 0.1648, 0.5728], ["N", 0.8325, 0.5032, 0.5739], ["N", 0.0004, 0.8353, 0.5717], ["N", 0.9977, 0.3322, 0.5722], ["Ga", 0.1662, 0.664, 0.5317], ["Ga", 0.3356, 0.0027, 0.5321], ["Ga", 0.1695, 0.1694, 0.5321], ["Ga", 0.3335, 0.4998, 0.5327], ["Ga", 0.4998, 0.8341, 0.5321], ["Ga", 0.4994, 0.3333, 0.5325], ["Ga", 0.6672, 0.6658, 0.5328], ["Ga", 0.8312, 0.0006, 0.5313], ["Ga", 0.6661, 0.1665, 0.5324], ["Ga", 0.8333, 0.5006, 0.533], ["Ga", 0.9982, 0.8315, 0.5305], ["Ga", 0.9998, 0.3333, 0.5321], ["N", 0.0, 0.5, 0.5191], ["N", 0.1667, 0.8333, 0.5191], ["N", 0.0, 0.0, 0.5191], ["N", 0.1667, 0.3333, 0.5191], ["N", 0.3333, 0.6667, 0.5191], ["N", 0.3333, 0.1667, 0.5191], ["N", 0.5, 0.5, 0.5191], ["N", 0.6667, 0.8333, 0.5191], ["N", 0.5, 0.0, 0.5191], ["N", 0.6667, 0.3333, 0.5191], ["N", 0.8333, 0.6667, 0.5191], ["N", 0.8333, 0.1667, 0.5191], ["Ga", 0.0, 0.5, 0.4782], ["Ga", 0.1667, 0.8333, 0.4782], ["Ga", 0.0, 0.0, 0.4782], ["Ga", 0.1667, 0.3333, 0.4782], ["Ga", 0.3333, 0.6667, 0.4782], ["Ga", 0.3333, 0.1667, 0.4782], ["Ga", 0.5, 0.5, 0.4782], ["Ga", 0.6667, 0.8333, 0.4782], ["Ga", 0.5, 0.0, 0.4782], ["Ga", 0.6667, 0.3333, 0.4782], ["Ga", 0.8333, 0.6667, 0.4782], ["Ga", 0.8333, 0.1667, 0.4782], ["N", 0.1667, 0.6667, 0.4648], ["N", 0.3333, 1.0, 0.4648], ["N", 0.1667, 0.1667, 0.4648], ["N", 0.3333, 0.5, 0.4648], ["N", 0.5, 0.8333, 0.4648], ["N", 0.5, 0.3333, 0.4648], ["N", 0.6667, 0.6667, 0.4648], ["N", 0.8333, 1.0, 0.4648], ["N", 0.6667, 0.1667, 0.4648], ["N", 0.8333, 0.5, 0.4648], ["N", 0.0, 0.8333, 0.4648], ["N", 1.0, 0.3333, 0.4648], ["Ga", 0.1667, 0.6667, 0.4238], ["Ga", 0.3333, 1.0, 0.4238], ["Ga", 0.1667, 0.1667, 0.4238], ["Ga", 0.3333, 0.5, 0.4238], ["Ga", 0.5, 0.8333, 0.4238], ["Ga", 0.5, 0.3333, 0.4238], ["Ga", 0.6667, 0.6667, 0.4238], ["Ga", 0.8333, 1.0, 0.4238], ["Ga", 0.6667, 0.1667, 0.4238], ["Ga", 0.8333, 0.5, 0.4238], ["Ga", 0.0, 0.8333, 0.4238], ["Ga", 1.0, 0.3333, 0.4238], ["N", 0.0, 0.5, 0.4105], ["N", 0.1667, 0.8333, 0.4105], ["N", 0.0, 0.0, 0.4105], ["N", 0.1667, 0.3333, 0.4105], ["N", 0.3333, 0.6667, 0.4105], ["N", 0.3333, 0.1667, 0.4105], ["N", 0.5, 0.5, 0.4105], ["N", 0.6667, 0.8333, 0.4105], ["N", 0.5, 0.0, 0.4105], ["N", 0.6667, 0.3333, 0.4105], ["N", 0.8333, 0.6667, 0.4105], ["N", 0.8333, 0.1667, 0.4105], ["Ga", 0.0, 0.5, 0.3695], ["Ga", 0.1667, 0.8333, 0.3695], ["Ga", 0.0, 0.0, 0.3695], ["Ga", 0.1667, 0.3333, 0.3695], ["Ga", 0.3333, 0.6667, 0.3695], ["Ga", 0.3333, 0.1667, 0.3695], ["Ga", 0.5, 0.5, 0.3695], ["Ga", 0.6667, 0.8333, 0.3695], ["Ga", 0.5, 0.0, 0.3695], ["Ga", 0.6667, 0.3333, 0.3695], ["Ga", 0.8333, 0.6667, 0.3695], ["Ga", 0.8333, 0.1667, 0.3695], ["N", 0.1667, 0.6667, 0.3561], ["N", 0.3333, 1.0, 0.3561], ["N", 0.1667, 0.1667, 0.3561], ["N", 0.3333, 0.5, 0.3561], ["N", 0.5, 0.8333, 0.3561], ["N", 0.5, 0.3333, 0.3561], ["N", 0.6667, 0.6667, 0.3561], ["N", 0.8333, 1.0, 0.3561], ["N", 0.6667, 0.1667, 0.3561], ["N", 0.8333, 0.5, 0.3561], ["N", 0.0, 0.8333, 0.3561], ["N", 1.0, 0.3333, 0.3561], ["H", 0.3333, 1.0, 0.3348], ["H", 0.1667, 0.1667, 0.3348], ["H", 0.3333, 0.5, 0.3348], ["H", 0.5, 0.8333, 0.3348], ["H", 0.6667, 0.6667, 0.3348], ["H", 0.6667, 0.1667, 0.3348], ["H", 0.8333, 0.5, 0.3348], ["H", 0.0, 0.8333, 0.3348], ["H", 1.0, 0.3333, 0.3348], ["Ga", 0.0019, 0.5027, 0.001], ["Ga", 0.1684, 0.8324, 0.0003], ["Ga", 0.0043, 0.0002, 0.9992], ["Ga", 0.1682, 0.3354, 0.0071], ["Ga", 0.3397, 0.6732, 0.9976], ["Ga", 0.3384, 0.17, 0.9965], ["Ga", 0.4997, 0.4984, 0.9989], ["Ga", 0.6719, 0.8462, 0.9972], ["Ga", 0.5014, 0.0025, 0.0087], ["Ga", 0.6681, 0.3361, 0.0014], ["Ga", 0.8268, 0.6685, 0.9964], ["Ga", 0.8409, 0.1674, 0.0011], ["N", 0.1715, 0.6668, 0.0132], ["N", 0.3341, 0.0046, 0.0137], ["N", 0.1721, 0.1684, 0.0125], ["N", 0.3354, 0.5045, 0.0127], ["N", 0.5022, 0.8354, 0.0141], ["N", 0.5, 0.3329, 0.0131], ["N", 0.6625, 0.6717, 0.012], ["N", 0.8399, 0.002, 0.0139], ["N", 0.6724, 0.1693, 0.0138], ["N", 0.8344, 0.5048, 0.0127], ["N", 0.9989, 0.8311, 0.0121], ["N", 0.0022, 0.3368, 0.015], ["Ga", 0.1678, 0.6667, 0.0541], ["Ga", 0.3312, 0.0006, 0.0551], ["Ga", 0.1673, 0.1648, 0.0546], ["Ga", 0.3359, 0.5028, 0.0547], ["Ga", 0.5006, 0.831, 0.0551], ["Ga", 0.4992, 0.3332, 0.0541], ["Ga", 0.6668, 0.6678, 0.0532], ["Ga", 0.8338, 0.9991, 0.0543], ["Ga", 0.6693, 0.169, 0.0556], ["Ga", 0.8339, 0.5023, 0.054], ["Ga", 0.9985, 0.8319, 0.0535], ["Ga", 0.9992, 0.334, 0.0558], ["N", 0.0, 0.5, 0.0677], ["N", 0.1667, 0.8333, 0.0677], ["N", 0.0, 0.0, 0.0677], ["N", 0.1667, 0.3333, 0.0677], ["N", 0.3333, 0.6667, 0.0677], ["N", 0.3333, 0.1667, 0.0677], ["N", 0.5, 0.5, 0.0677], ["N", 0.6667, 0.8333, 0.0677], ["N", 0.5, 0.0, 0.0677], ["N", 0.6667, 0.3333, 0.0677], ["N", 0.8333, 0.6667, 0.0677], ["N", 0.8333, 0.1667, 0.0677], ["Ga", 0.0, 0.5, 0.1086], ["Ga", 0.1667, 0.8333, 0.1086], ["Ga", 0.0, 0.0, 0.1086], ["Ga", 0.1667, 0.3333, 0.1086], ["Ga", 0.3333, 0.6667, 0.1086], ["Ga", 0.3333, 0.1667, 0.1086], ["Ga", 0.5, 0.5, 0.1086], ["Ga", 0.6667, 0.8333, 0.1086], ["Ga", 0.5, 0.0, 0.1086], ["Ga", 0.6667, 0.3333, 0.1086], ["Ga", 0.8333, 0.6667, 0.1086], ["Ga", 0.8333, 0.1667, 0.1086], ["N", 0.1667, 0.6667, 0.122], ["N", 0.3333, 1.0, 0.122], ["N", 0.1667, 0.1667, 0.122], ["N", 0.3333, 0.5, 0.122], ["N", 0.5, 0.8333, 0.122], ["N", 0.5, 0.3333, 0.122], ["N", 0.6667, 0.6667, 0.122], ["N", 0.8333, 1.0, 0.122], ["N", 0.6667, 0.1667, 0.122], ["N", 0.8333, 0.5, 0.122], ["N", 0.0, 0.8333, 0.122], ["N", 1.0, 0.3333, 0.122], ["Ga", 0.1667, 0.6667, 0.163], ["Ga", 0.3333, 1.0, 0.163], ["Ga", 0.1667, 0.1667, 0.163], ["Ga", 0.3333, 0.5, 0.163], ["Ga", 0.5, 0.8333, 0.163], ["Ga", 0.5, 0.3333, 0.163], ["Ga", 0.6667, 0.6667, 0.163], ["Ga", 0.8333, 1.0, 0.163], ["Ga", 0.6667, 0.1667, 0.163], ["Ga", 0.8333, 0.5, 0.163], ["Ga", 0.0, 0.8333, 0.163], ["Ga", 1.0, 0.3333, 0.163], ["N", 0.0, 0.5, 0.1763], ["N", 0.1667, 0.8333, 0.1763], ["N", 0.0, 0.0, 0.1763], ["N", 0.1667, 0.3333, 0.1763], ["N", 0.3333, 0.6667, 0.1763], ["N", 0.3333, 0.1667, 0.1763], ["N", 0.5, 0.5, 0.1763], ["N", 0.6667, 0.8333, 0.1763], ["N", 0.5, 0.0, 0.1763], ["N", 0.6667, 0.3333, 0.1763], ["N", 0.8333, 0.6667, 0.1763], ["N", 0.8333, 0.1667, 0.1763], ["Ga", 0.0, 0.5, 0.2173], ["Ga", 0.1667, 0.8333, 0.2173], ["Ga", 0.0, 0.0, 0.2173], ["Ga", 0.1667, 0.3333, 0.2173], ["Ga", 0.3333, 0.6667, 0.2173], ["Ga", 0.3333, 0.1667, 0.2173], ["Ga", 0.5, 0.5, 0.2173], ["Ga", 0.6667, 0.8333, 0.2173], ["Ga", 0.5, 0.0, 0.2173], ["Ga", 0.6667, 0.3333, 0.2173], ["Ga", 0.8333, 0.6667, 0.2173], ["Ga", 0.8333, 0.1667, 0.2173], ["N", 0.1667, 0.6667, 0.2307], ["N", 0.3333, 1.0, 0.2307], ["N", 0.1667, 0.1667, 0.2307], ["N", 0.3333, 0.5, 0.2307], ["N", 0.5, 0.8333, 0.2307], ["N", 0.5, 0.3333, 0.2307], ["N", 0.6667, 0.6667, 0.2307], ["N", 0.8333, 1.0, 0.2307], ["N", 0.6667, 0.1667, 0.2307], ["N", 0.8333, 0.5, 0.2307], ["N", 0.0, 0.8333, 0.2307], ["N", 1.0, 0.3333, 0.2307], ["H", 0.3333, 1.0, 0.252], ["H", 0.1667, 0.1667, 0.252], ["H", 0.3333, 0.5, 0.252], ["H", 0.5, 0.8333, 0.252], ["H", 0.6667, 0.6667, 0.252], ["H", 0.6667, 0.1667, 0.252], ["H", 0.8333, 0.5, 0.252], ["H", 0.0, 0.8333, 0.252], ["H", 1.0, 0.3333, 0.252], ["O", 0.6657, 0.3193, 0.9626], ["O", 0.24, 0.7014, 0.719], ["Y", 0.2841, 0.7252, 0.814], ["Hf", 0.5198, 0.8399, 0.6457], ["O", 0.0961, 0.3066, 0.8074], ["N", 0.9822, 0.2449, 0.7021], ["Y", 0.9438, 0.5757, 0.6564], ["Y", 0.8944, 0.2031, 0.7494], ["Y", 0.0899, 0.3233, 0.8796], ["Hf", 0.9867, 0.2906, 0.6543], ["Hf", 0.3665, 0.6625, 0.8749], ["O", 0.3613, 0.9644, 0.9143], ["Y", 0.799, 0.8055, 0.7559], ["O", 0.0596, 0.8326, 0.7515], ["O", 0.3268, 0.4589, 0.8706], ["N", 0.6747, 0.892, 0.9589], ["O", 0.3469, 0.1633, 0.958], ["N", 0.4733, 0.7177, 0.8381], ["O", 0.1917, 0.8322, 0.963], ["Y", 0.5173, 0.3342, 0.9334], ["O", 0.4622, 0.9096, 0.799], ["Y", 0.1794, 0.9787, 0.9324], ["O", 0.517, 0.269, 0.8834], ["O", 0.0869, 0.9724, 0.8118], ["Hf", 0.4994, 0.3385, 0.6533], ["Hf", 0.219, 0.3865, 0.7731], ["Y", 0.9518, 0.0633, 0.8078], ["O", 0.0193, 0.0123, 0.9604], ["O", 0.7165, 0.2593, 0.7433], ["N", 0.9357, 0.3691, 0.8583], ["O", 0.8241, 0.1797, 0.6243], ["N", 0.5224, 0.193, 0.6744], ["O", 0.4764, 0.4728, 0.9607], ["Y", 0.7178, 0.3693, 0.7058], ["Y", 0.4821, 0.5501, 0.7161], ["Y", 0.1716, 0.2182, 0.7094], ["O", 0.4956, 0.7686, 0.9061], ["O", 0.6398, 0.0013, 0.6717], ["N", 0.7677, 0.8276, 0.7994], ["Y", 0.0148, 0.9278, 0.6552], ["Y", 0.6397, 0.9537, 0.8311], ["Hf", 0.6574, 0.1714, 0.6476], ["O", 0.4018, 0.3995, 0.7808], ["O", 0.8714, 0.0405, 0.8488], ["O", 0.8267, 0.3281, 0.6679], ["O", 0.2637, 0.4374, 0.7278], ["O", 0.7637, 0.98, 0.737], ["N", 0.8855, 0.7231, 0.6273], ["Y", 0.201, 0.0373, 0.7741], ["Y", 0.9627, 0.9417, 0.8747], ["O", 0.3538, 0.6842, 0.6242], ["O", 0.5015, 0.4974, 0.6255], ["Y", 0.8501, 0.6855, 0.8187], ["O", 0.505, 0.6843, 0.6732], ["O", 0.168, 0.5431, 0.8975], ["O", 0.8938, 0.7111, 0.8641], ["O", 0.1499, 0.3343, 0.6254], ["Y", 0.9372, 0.3643, 0.8137], ["Y", 0.5207, 0.4547, 0.8657], ["O", 0.0631, 0.7421, 0.9119], ["Y", 0.1192, 0.7963, 0.7096], ["N", 0.1052, 0.1652, 0.756], ["O", 0.0436, 0.4325, 0.756], ["N", 0.0191, 0.6067, 0.8096], ["Y", 0.5748, 0.3705, 0.7691], ["Y", 0.0246, 0.6009, 0.8717], ["Y", 0.5783, 0.0524, 0.7673], ["O", 0.7852, 0.5848, 0.7715], ["O", 0.9762, 0.0992, 0.6573], ["O", 0.8371, 0.8624, 0.9131], ["O", 0.6846, 0.4943, 0.669], ["Y", 0.3171, 0.503, 0.6496], ["Y", 0.6936, 0.6772, 0.6511], ["Y", 0.3288, 0.0114, 0.6584], ["O", 0.2523, 0.7523, 0.8594], ["O", 0.3246, 0.1598, 0.6285], ["O", 0.1771, 0.0261, 0.6901], ["Y", 0.5741, 0.6756, 0.9395], ["O", 0.8801, 0.1918, 0.9636], ["N", 0.4839, 0.9907, 0.6274], ["O", 0.6322, 0.3135, 0.6231], ["O", 0.6931, 0.1395, 0.9204], ["O", 0.9983, 0.4878, 0.9623], ["N", 0.7784, 0.1394, 0.7935], ["O", 0.8393, 0.828, 0.6826], ["O", 0.6654, 0.8341, 0.6238], ["Y", 0.8124, 0.009, 0.6933], ["O", 0.3638, 0.3696, 0.6777], ["O", 0.1301, 0.7993, 0.6619], ["N", 0.8287, 0.4403, 0.9089], ["O", 0.565, 0.0597, 0.8572], ["O", 0.5652, 0.4154, 0.7261], ["Hf", 0.8251, 0.3256, 0.9418], ["O", 0.7843, 0.6599, 0.9592], ["Y", 0.5283, 0.6315, 0.7991], ["Y", 0.52, 0.938, 0.9337], ["Hf", 0.1064, 0.498, 0.7137], ["O", 0.4343, 0.1382, 0.7694], ["O", 0.3099, 0.586, 0.7863], ["Y", 0.8385, 0.652, 0.9164], ["Y", 0.1644, 0.6539, 0.9376], ["O", 0.1367, 0.4838, 0.6716], ["O", 0.6244, 0.5192, 0.8245], ["O", 0.9626, 0.1679, 0.9088], ["O", 0.6, 0.5414, 0.9071], ["O", 0.3675, 0.695, 0.959], ["O", 0.582, 0.6732, 0.7511], ["Hf", 0.8715, 0.0265, 0.9391], ["Y", 0.9837, 0.6059, 0.764], ["N", 0.179, 0.0582, 0.8879], ["Y", 0.719, 0.2465, 0.8796], ["Y", 0.3551, 0.0313, 0.8735], ["N", 0.9561, 0.563, 0.7078], ["O", 0.9981, 0.4778, 0.6248]]}, "structure_after_r2scan": {"lattice_angstrom": [[9.567, 5.524, 0.0], [-9.567, 5.524, 0.0], [0.0, 0.0, 47.814]], "sites_fractional": [["Ga", 0.9937, 0.4917, 0.5883], ["Ga", 0.1638, 0.8302, 0.5807], ["Ga", 0.9974, 0.0004, 0.58], ["Ga", 0.1602, 0.3329, 0.5886], ["Ga", 0.3334, 0.6673, 0.5869], ["Ga", 0.3306, 0.1643, 0.5903], ["Ga", 0.4977, 0.4976, 0.5874], ["Ga", 0.6647, 0.8298, 0.5854], ["Ga", 0.4958, 0.997, 0.5892], ["Ga", 0.6616, 0.3313, 0.5865], ["Ga", 0.8375, 0.6678, 0.5905], ["Ga", 0.8297, 0.1683, 0.587], ["N", 0.1632, 0.6628, 0.5739], ["N", 0.3302, 0.9998, 0.574], ["N", 0.1668, 0.1677, 0.5746], ["N", 0.33, 0.4979, 0.5741], ["N", 0.4991, 0.8335, 0.573], ["N", 0.4922, 0.3289, 0.5738], ["N", 0.6674, 0.6636, 0.574], ["N", 0.8304, 0.9998, 0.5732], ["N", 0.661, 0.1633, 0.5733], ["N", 0.8309, 0.4995, 0.5742], ["N", 0.9991, 0.8339, 0.572], ["N", 0.9971, 0.3297, 0.5727], ["Ga", 0.1661, 0.664, 0.5323], ["Ga", 0.3353, 0.0023, 0.5326], ["Ga", 0.1695, 0.1695, 0.5327], ["Ga", 0.3333, 0.4996, 0.5332], ["Ga", 0.4997, 0.8339, 0.5327], ["Ga", 0.4991, 0.333, 0.5331], ["Ga", 0.6668, 0.6653, 0.5332], ["Ga", 0.8311, 0.0005, 0.5318], ["Ga", 0.6657, 0.1663, 0.533], ["Ga", 0.8329, 0.4999, 0.5335], ["Ga", 0.9983, 0.8316, 0.531], ["Ga", 0.9998, 0.333, 0.5327], ["N", 0.0, 0.5, 0.5191], ["N", 0.1667, 0.8333, 0.5191], ["N", 0.0, 0.0, 0.5191], ["N", 0.1667, 0.3333, 0.5191], ["N", 0.3333, 0.6667, 0.5191], ["N", 0.3333, 0.1667, 0.5191], ["N", 0.5, 0.5, 0.5191], ["N", 0.6667, 0.8333, 0.5191], ["N", 0.5, 0.0, 0.5191], ["N", 0.6667, 0.3333, 0.5191], ["N", 0.8333, 0.6667, 0.5191], ["N", 0.8333, 0.1667, 0.5191], ["Ga", 0.0, 0.5, 0.4782], ["Ga", 0.1667, 0.8333, 0.4782], ["Ga", 0.0, 0.0, 0.4782], ["Ga", 0.1667, 0.3333, 0.4782], ["Ga", 0.3333, 0.6667, 0.4782], ["Ga", 0.3333, 0.1667, 0.4782], ["Ga", 0.5, 0.5, 0.4782], ["Ga", 0.6667, 0.8333, 0.4782], ["Ga", 0.5, 0.0, 0.4782], ["Ga", 0.6667, 0.3333, 0.4782], ["Ga", 0.8333, 0.6667, 0.4782], ["Ga", 0.8333, 0.1667, 0.4782], ["N", 0.1667, 0.6667, 0.4648], ["N", 0.3333, 1.0, 0.4648], ["N", 0.1667, 0.1667, 0.4648], ["N", 0.3333, 0.5, 0.4648], ["N", 0.5, 0.8333, 0.4648], ["N", 0.5, 0.3333, 0.4648], ["N", 0.6667, 0.6667, 0.4648], ["N", 0.8333, 1.0, 0.4648], ["N", 0.6667, 0.1667, 0.4648], ["N", 0.8333, 0.5, 0.4648], ["N", 0.0, 0.8333, 0.4648], ["N", 1.0, 0.3333, 0.4648], ["Ga", 0.1667, 0.6667, 0.4238], ["Ga", 0.3333, 1.0, 0.4238], ["Ga", 0.1667, 0.1667, 0.4238], ["Ga", 0.3333, 0.5, 0.4238], ["Ga", 0.5, 0.8333, 0.4238], ["Ga", 0.5, 0.3333, 0.4238], ["Ga", 0.6667, 0.6667, 0.4238], ["Ga", 0.8333, 1.0, 0.4238], ["Ga", 0.6667, 0.1667, 0.4238], ["Ga", 0.8333, 0.5, 0.4238], ["Ga", 0.0, 0.8333, 0.4238], ["Ga", 1.0, 0.3333, 0.4238], ["N", 0.0, 0.5, 0.4105], ["N", 0.1667, 0.8333, 0.4105], ["N", 0.0, 0.0, 0.4105], ["N", 0.1667, 0.3333, 0.4105], ["N", 0.3333, 0.6667, 0.4105], ["N", 0.3333, 0.1667, 0.4105], ["N", 0.5, 0.5, 0.4105], ["N", 0.6667, 0.8333, 0.4105], ["N", 0.5, 0.0, 0.4105], ["N", 0.6667, 0.3333, 0.4105], ["N", 0.8333, 0.6667, 0.4105], ["N", 0.8333, 0.1667, 0.4105], ["Ga", 0.0, 0.5, 0.3695], ["Ga", 0.1667, 0.8333, 0.3695], ["Ga", 0.0, 0.0, 0.3695], ["Ga", 0.1667, 0.3333, 0.3695], ["Ga", 0.3333, 0.6667, 0.3695], ["Ga", 0.3333, 0.1667, 0.3695], ["Ga", 0.5, 0.5, 0.3695], ["Ga", 0.6667, 0.8333, 0.3695], ["Ga", 0.5, 0.0, 0.3695], ["Ga", 0.6667, 0.3333, 0.3695], ["Ga", 0.8333, 0.6667, 0.3695], ["Ga", 0.8333, 0.1667, 0.3695], ["N", 0.1667, 0.6667, 0.3561], ["N", 0.3333, 1.0, 0.3561], ["N", 0.1667, 0.1667, 0.3561], ["N", 0.3333, 0.5, 0.3561], ["N", 0.5, 0.8333, 0.3561], ["N", 0.5, 0.3333, 0.3561], ["N", 0.6667, 0.6667, 0.3561], ["N", 0.8333, 1.0, 0.3561], ["N", 0.6667, 0.1667, 0.3561], ["N", 0.8333, 0.5, 0.3561], ["N", 0.0, 0.8333, 0.3561], ["N", 1.0, 0.3333, 0.3561], ["H", 0.3333, 1.0, 0.3348], ["H", 0.1667, 0.1667, 0.3348], ["H", 0.3333, 0.5, 0.3348], ["H", 0.5, 0.8333, 0.3348], ["H", 0.6667, 0.6667, 0.3348], ["H", 0.6667, 0.1667, 0.3348], ["H", 0.8333, 0.5, 0.3348], ["H", 0.0, 0.8333, 0.3348], ["H", 1.0, 0.3333, 0.3348], ["Ga", 0.0049, 0.5035, 0.9993], ["Ga", 0.1663, 0.8289, 0.0009], ["Ga", 0.0057, 0.0008, 0.9995], ["Ga", 0.1682, 0.3339, 0.0062], ["Ga", 0.3391, 0.6677, 0.9981], ["Ga", 0.3423, 0.1681, 0.996], ["Ga", 0.5002, 0.4915, 0.9992], ["Ga", 0.6732, 0.8452, 0.9949], ["Ga", 0.501, 0.0011, 0.0067], ["Ga", 0.6746, 0.3382, 0.001], ["Ga", 0.8272, 0.668, 0.9954], ["Ga", 0.8393, 0.166, 0.0016], ["N", 0.1728, 0.6648, 0.0137], ["N", 0.3336, 0.0012, 0.0137], ["N", 0.175, 0.1685, 0.0125], ["N", 0.3366, 0.5002, 0.0133], ["N", 0.5044, 0.8352, 0.0129], ["N", 0.5035, 0.3288, 0.0137], ["N", 0.6621, 0.6696, 0.0114], ["N", 0.8387, 0.9992, 0.0136], ["N", 0.6712, 0.1673, 0.014], ["N", 0.8399, 0.5082, 0.0128], ["N", 0.9979, 0.8311, 0.0125], ["N", 0.0029, 0.3364, 0.0148], ["Ga", 0.1676, 0.666, 0.0539], ["Ga", 0.3317, 0.0005, 0.0546], ["Ga", 0.1679, 0.1651, 0.0541], ["Ga", 0.3356, 0.5019, 0.0544], ["Ga", 0.5012, 0.8316, 0.0541], ["Ga", 0.4999, 0.3325, 0.0539], ["Ga", 0.6668, 0.6679, 0.0524], ["Ga", 0.8332, 0.9982, 0.0538], ["Ga", 0.6683, 0.1682, 0.0551], ["Ga", 0.835, 0.5031, 0.0535], ["Ga", 0.9979, 0.8316, 0.0533], ["Ga", 0.9996, 0.3345, 0.0552], ["N", 0.0, 0.5, 0.0677], ["N", 0.1667, 0.8333, 0.0677], ["N", 0.0, 0.0, 0.0677], ["N", 0.1667, 0.3333, 0.0677], ["N", 0.3333, 0.6667, 0.0677], ["N", 0.3333, 0.1667, 0.0677], ["N", 0.5, 0.5, 0.0677], ["N", 0.6667, 0.8333, 0.0677], ["N", 0.5, 0.0, 0.0677], ["N", 0.6667, 0.3333, 0.0677], ["N", 0.8333, 0.6667, 0.0677], ["N", 0.8333, 0.1667, 0.0677], ["Ga", 0.0, 0.5, 0.1086], ["Ga", 0.1667, 0.8333, 0.1086], ["Ga", 0.0, 0.0, 0.1086], ["Ga", 0.1667, 0.3333, 0.1086], ["Ga", 0.3333, 0.6667, 0.1086], ["Ga", 0.3333, 0.1667, 0.1086], ["Ga", 0.5, 0.5, 0.1086], ["Ga", 0.6667, 0.8333, 0.1086], ["Ga", 0.5, 0.0, 0.1086], ["Ga", 0.6667, 0.3333, 0.1086], ["Ga", 0.8333, 0.6667, 0.1086], ["Ga", 0.8333, 0.1667, 0.1086], ["N", 0.1667, 0.6667, 0.122], ["N", 0.3333, 1.0, 0.122], ["N", 0.1667, 0.1667, 0.122], ["N", 0.3333, 0.5, 0.122], ["N", 0.5, 0.8333, 0.122], ["N", 0.5, 0.3333, 0.122], ["N", 0.6667, 0.6667, 0.122], ["N", 0.8333, 1.0, 0.122], ["N", 0.6667, 0.1667, 0.122], ["N", 0.8333, 0.5, 0.122], ["N", 0.0, 0.8333, 0.122], ["N", 1.0, 0.3333, 0.122], ["Ga", 0.1667, 0.6667, 0.163], ["Ga", 0.3333, 1.0, 0.163], ["Ga", 0.1667, 0.1667, 0.163], ["Ga", 0.3333, 0.5, 0.163], ["Ga", 0.5, 0.8333, 0.163], ["Ga", 0.5, 0.3333, 0.163], ["Ga", 0.6667, 0.6667, 0.163], ["Ga", 0.8333, 1.0, 0.163], ["Ga", 0.6667, 0.1667, 0.163], ["Ga", 0.8333, 0.5, 0.163], ["Ga", 0.0, 0.8333, 0.163], ["Ga", 1.0, 0.3333, 0.163], ["N", 0.0, 0.5, 0.1763], ["N", 0.1667, 0.8333, 0.1763], ["N", 0.0, 0.0, 0.1763], ["N", 0.1667, 0.3333, 0.1763], ["N", 0.3333, 0.6667, 0.1763], ["N", 0.3333, 0.1667, 0.1763], ["N", 0.5, 0.5, 0.1763], ["N", 0.6667, 0.8333, 0.1763], ["N", 0.5, 0.0, 0.1763], ["N", 0.6667, 0.3333, 0.1763], ["N", 0.8333, 0.6667, 0.1763], ["N", 0.8333, 0.1667, 0.1763], ["Ga", 0.0, 0.5, 0.2173], ["Ga", 0.1667, 0.8333, 0.2173], ["Ga", 0.0, 0.0, 0.2173], ["Ga", 0.1667, 0.3333, 0.2173], ["Ga", 0.3333, 0.6667, 0.2173], ["Ga", 0.3333, 0.1667, 0.2173], ["Ga", 0.5, 0.5, 0.2173], ["Ga", 0.6667, 0.8333, 0.2173], ["Ga", 0.5, 0.0, 0.2173], ["Ga", 0.6667, 0.3333, 0.2173], ["Ga", 0.8333, 0.6667, 0.2173], ["Ga", 0.8333, 0.1667, 0.2173], ["N", 0.1667, 0.6667, 0.2307], ["N", 0.3333, 1.0, 0.2307], ["N", 0.1667, 0.1667, 0.2307], ["N", 0.3333, 0.5, 0.2307], ["N", 0.5, 0.8333, 0.2307], ["N", 0.5, 0.3333, 0.2307], ["N", 0.6667, 0.6667, 0.2307], ["N", 0.8333, 1.0, 0.2307], ["N", 0.6667, 0.1667, 0.2307], ["N", 0.8333, 0.5, 0.2307], ["N", 0.0, 0.8333, 0.2307], ["N", 1.0, 0.3333, 0.2307], ["H", 0.3333, 1.0, 0.252], ["H", 0.1667, 0.1667, 0.252], ["H", 0.3333, 0.5, 0.252], ["H", 0.5, 0.8333, 0.252], ["H", 0.6667, 0.6667, 0.252], ["H", 0.6667, 0.1667, 0.252], ["H", 0.8333, 0.5, 0.252], ["H", 0.0, 0.8333, 0.252], ["H", 1.0, 0.3333, 0.252], ["O", 0.6988, 0.3398, 0.9637], ["O", 0.2035, 0.6988, 0.7265], ["Y", 0.2771, 0.7255, 0.8157], ["Hf", 0.523, 0.8372, 0.646], ["O", 0.0909, 0.315, 0.8083], ["N", 0.9812, 0.2345, 0.7017], ["Y", 0.9437, 0.5688, 0.6576], ["Y", 0.8837, 0.1894, 0.7493], ["Y", 0.0627, 0.2971, 0.8769], ["Hf", 0.9824, 0.2835, 0.6556], ["Hf", 0.3479, 0.6322, 0.8746], ["O", 0.346, 0.911, 0.917], ["Y", 0.8002, 0.8018, 0.7602], ["O", 0.0478, 0.8408, 0.7538], ["O", 0.3093, 0.4322, 0.8698], ["N", 0.68, 0.8839, 0.9553], ["O", 0.3579, 0.1485, 0.9582], ["N", 0.4589, 0.7062, 0.8382], ["O", 0.1696, 0.8156, 0.964], ["Y", 0.5396, 0.3118, 0.933], ["O", 0.4584, 0.9288, 0.8083], ["Y", 0.1747, 0.9667, 0.9326], ["O", 0.519, 0.2458, 0.8787], ["O", 0.0887, 0.9846, 0.8154], ["Hf", 0.4918, 0.3321, 0.6544], ["Hf", 0.2085, 0.3911, 0.7735], ["Y", 0.9524, 0.076, 0.8102], ["O", 0.0268, 0.0212, 0.961], ["O", 0.7037, 0.2214, 0.7405], ["N", 0.9245, 0.363, 0.8568], ["O", 0.8189, 0.1756, 0.6247], ["N", 0.5171, 0.1873, 0.6755], ["O", 0.4776, 0.4488, 0.962], ["Y", 0.7057, 0.3581, 0.7078], ["Y", 0.4832, 0.5437, 0.7174], ["Y", 0.1723, 0.2175, 0.7116], ["O", 0.4811, 0.7241, 0.9048], ["O", 0.6395, 0.9969, 0.6723], ["N", 0.7595, 0.8274, 0.8047], ["Y", 0.0165, 0.9267, 0.6541], ["Y", 0.6277, 0.93, 0.8341], ["Hf", 0.6546, 0.1682, 0.6487], ["O", 0.3854, 0.3985, 0.7837], ["O", 0.9404, 0.0868, 0.8544], ["O", 0.8227, 0.3209, 0.669], ["O", 0.2611, 0.4431, 0.7283], ["O", 0.7829, 0.9666, 0.7371], ["N", 0.8856, 0.7157, 0.6277], ["Y", 0.1996, 0.0472, 0.7772], ["Y", 0.0028, 0.9384, 0.8694], ["O", 0.3549, 0.6801, 0.6249], ["O", 0.4959, 0.4916, 0.6264], ["Y", 0.834, 0.6682, 0.8201], ["O", 0.5068, 0.6834, 0.674], ["O", 0.1573, 0.5302, 0.897], ["O", 0.8855, 0.6982, 0.8643], ["O", 0.1508, 0.3324, 0.6266], ["Y", 0.9295, 0.3679, 0.8127], ["Y", 0.5025, 0.4242, 0.8658], ["O", 0.0579, 0.7384, 0.9114], ["Y", 0.0877, 0.7925, 0.7107], ["N", 0.105, 0.1706, 0.7584], ["O", 0.0287, 0.4247, 0.7564], ["N", 0.0218, 0.6127, 0.8112], ["Y", 0.5666, 0.3867, 0.774], ["Y", 0.0159, 0.5892, 0.8722], ["Y", 0.571, 0.0658, 0.7738], ["O", 0.7904, 0.5823, 0.7738], ["O", 0.9646, 0.0874, 0.6556], ["O", 0.8866, 0.8947, 0.91], ["O", 0.6707, 0.4869, 0.6711], ["Y", 0.3126, 0.5011, 0.6516], ["Y", 0.6936, 0.671, 0.6517], ["Y", 0.3253, 0.003, 0.6603], ["O", 0.249, 0.7496, 0.8611], ["O", 0.3139, 0.1462, 0.6292], ["O", 0.17, 0.023, 0.6907], ["Y", 0.5504, 0.6448, 0.9403], ["O", 0.8739, 0.1809, 0.9647], ["N", 0.4811, 0.9853, 0.6283], ["O", 0.628, 0.3097, 0.6241], ["O", 0.6521, 0.1632, 0.9241], ["O", 0.0151, 0.4888, 0.9612], ["N", 0.7743, 0.1381, 0.7961], ["O", 0.8473, 0.819, 0.6826], ["O", 0.6668, 0.8298, 0.6241], ["Y", 0.8137, 0.9978, 0.6934], ["O", 0.3598, 0.366, 0.679], ["O", 0.1269, 0.7933, 0.6638], ["N", 0.8303, 0.4419, 0.9079], ["O", 0.5791, 0.0077, 0.8731], ["O", 0.5554, 0.4036, 0.7289], ["Hf", 0.8483, 0.3274, 0.9391], ["O", 0.7841, 0.6657, 0.9585], ["Y", 0.5132, 0.6242, 0.8006], ["Y", 0.5471, 0.9397, 0.9211], ["Hf", 0.0949, 0.4979, 0.7151], ["O", 0.4368, 0.1563, 0.7763], ["O", 0.3054, 0.5958, 0.7854], ["Y", 0.8346, 0.6513, 0.9147], ["Y", 0.1834, 0.6678, 0.9355], ["O", 0.1304, 0.4837, 0.673], ["O", 0.609, 0.5003, 0.8235], ["O", 0.913, 0.1974, 0.9125], ["O", 0.5895, 0.5153, 0.9074], ["O", 0.3626, 0.6669, 0.9602], ["O", 0.584, 0.6565, 0.7539], ["Hf", 0.8769, 0.0245, 0.9385], ["Y", 0.9974, 0.618, 0.7661], ["N", 0.2033, 0.0483, 0.889], ["Y", 0.7204, 0.2435, 0.8803], ["Y", 0.3562, 0.9943, 0.8747], ["N", 0.9396, 0.5523, 0.7076], ["O", 0.9955, 0.4709, 0.6253]]}, "definitions": "The barrier for holes is the channel's valence edge less the insulator's, and that for electrons is the insulator's conduction edge less the channel's. By our own rule, the glass's valence edge passes over one filled level for every 20 anions, which in oxides usually puts it 0.2 to 0.7 eV under the highest, and with nitrogen can put it further. Its conduction edge passes over up to as many empty levels that are spread over fewer than ten atoms.", "run_times": ["r²SCAN and HSE06 on the channel's crystal (4 atoms): 11 s on 16 vCPUs (Intel Xeon).", "melt, quench and vibrations of the glass with PET-MAD, 6 runs (98 atoms): 1,075 to 2,296 s each on 4 vCPUs (AMD EPYC, Intel Xeon).", "r²SCAN relaxation of the glass in the DFT code, 6 runs (98 atoms): 139 to 633 s each on 16 vCPUs (Intel Xeon).", "levels of the glass in the DFT code, once with HSE06 and twice with dielectric-dependent PBE0, 6 runs (98 atoms): 383 to 895 s each on 16 vCPUs (Intel Xeon).", "melt and quench of the insulator on the channel with PET-MAD, 10 runs (282 atoms): 648 to 1,760 s each on 16 vCPUs (AMD EPYC, Intel Xeon).", "r²SCAN relaxation of the stack in the DFT code, 10 runs (372 atoms): 588 to 2,062 s each on 16 vCPUs (Intel Xeon)."]}